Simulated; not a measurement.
{"formula": "Y2CoPd", "space_group": "P4/mmm", "property": "magnetic ground state among collinear orders", "method": {"name": "r²SCAN", "program": "dft", "known_error": "On metals of V to Ni other than oxides and halides in our tests, it told rightly whether a magnet has a net moment or is an antiferromagnet in 82 of 96, made strong magnets' net moments 14% too large on average, and gave moments to 13 of 22 that have no magnetic order. Its competing phases and elements may have used any of our builds. Put on one zero, their energies agreed within 0.13 meV per atom in nine of ten, but about one magnetic run in fifty ended in another state."}, "notes": ["The moments are spins alone, and a site's is that within a sphere whose radius is about 0.4 of its atom's shortest bond.", "The polarisation is averaged over about 0.1 eV.", "Moments that are too large can reverse the polarisation's sign, as they do in iron.", "r²SCAN puts the magnetic metals Cr, Fe and Co too low in energy beside many of their compounds, so one that has been made can seem unstable, most of all where that element is among its competing phases.", "In our tests r²SCAN made most magnetic metals' net moments too large, a few by over half. A weak moment can be several times too large, and even a large one may not be real."], "caution": "Some of these results are doubtful; see the notes after them.", "values": {"magnetic_order": "ferromagnetic", "kind_of_order_is_decided_in_this_method": true, "net_moment_μB_per_formula_unit": 0.87, "magnetisation_T": 0.12, "site_moments_μB": {"Y": -0.13, "Co": 1.53, "Pd": 0.04}, "spin_polarisation_at_fermi_level_percent": 30, "list_of_orders": [{"order": "parallel spins", "energy_meV_per_magnetic_atom": 0}, {"order": "spins opposed in none of the Co–Co pairs at 3.45 Å and half at 6.87 Å", "energy_meV_per_magnetic_atom": 17.1}, {"order": "spins opposed in none of the Co–Co pairs at 3.45 Å and all at 6.87 Å", "energy_meV_per_magnetic_atom": 58}, {"order": "spins opposed in half of the Co–Co pairs at 3.45 Å and none at 6.87 Å", "energy_meV_per_magnetic_atom": 93}, {"order": "spins opposed in all of the Co–Co pairs at 3.45 Å and none at 6.87 Å", "energy_meV_per_magnetic_atom": 190}]}, "structure": {"cell": {"a": 3.456, "c": 6.86}, "sites": [["Y", "2g", 0, 0, 0.2416], ["Co", "1c", 0.5, 0.5, 0], ["Pd", "1d", 0.5, 0.5, 0.5]], "relaxed_in": "r²SCAN", "starting_structure": "a calculated one from the Alexandria database"}, "ground_state": {"method": "r²SCAN", "program": "dft", "energy_above_hull_meV_per_atom": 5}, "notes_on_the_results": {"notes": ["By their coarse meshes of k-points, the list's energies can be several meV off.", "This is the lowest state found from eight collinear starts. The list's distances and energies, per Co, are from rougher runs with fewer k-points, on the structure relaxed from parallel spins. With the two compared states relaxed and with the full k-points, the best other state lies 15.7 meV per Co higher. The best other state turns over less often than the simplest orders do, as with two layers up and two down, or unevenly, as with one spin in four. Against parallel spins, the lowest of the simplest lies at +56 meV per Co with the full k-points. The list leaves out further states, from +158 up."]}}